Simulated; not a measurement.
{"formula": "HfMoMn", "space_group": "Imma", "property": "plasma frequency and Fermi velocity", "method": {"name": "r²SCAN", "program": "The DFT code and BoltzTraP2 26.3.1", "known_error": "In our tests on 28 metals, its plasma frequencies missed the measured ones by 13% in the median and were mostly too high, most of all in the magnets Fe and FeSn, at 1.7 and 2.6 times the measured."}, "notes": ["BoltzTraP2 interpolated the bands from 1197 irreducible k-points. The sums over the Fermi surface are at 300 K, without spin–orbit coupling. The plasma frequency is Drude's, unscreened. All electrons are taken to have one mean free path λ, which isn't calculated. Correlations that make electrons heavier are left out.", "These are the figures of the magnetic order that is given, and can change much with that order.", "The remaining notes are on the crystal's structure and ground state.", "r²SCAN can give a metal moments that are too large, or that the real one lacks, and can choose the wrong order."], "structure": {"cell": {"a": 5.11, "b": 5.253, "c": 7.373}, "sites": [["Hf", "4e", 0, 0.25, 0.6255], ["Mo", "4c", 0.25, 0.25, 0.25], ["Mn", "4a", 0, 0, 0]], "relaxed_in": "r²SCAN", "starting_structure": "a calculated one, made by putting other elements into a structure from the Materials Project or the Crystallography Open Database and relaxing it with the learned potential PET-OMat"}, "values": {"plasma_frequency_eV": 3.15, "rms_fermi_velocity_1e5_m_per_s": 3.22, "resistivity_times_mean_free_path_1e-16_ohm_m2": 16.8, "lowest_plasma_frequency_eV": 2.17, "highest_plasma_frequency_eV": 3.68, "resistivity_times_mean_free_path_along_best_axis_1e-16_ohm_m2": 12.5, "resistivity_times_mean_free_path_along_worst_axis_1e-16_ohm_m2": 33.8}, "ground_state": {"method": "r²SCAN", "program": "dft", "energy_above_hull_meV_per_atom": 44, "magnetic_order": "antiferromagnetic"}, "notes_on_the_results": {"notes": ["The plasma frequency is 3.68 eV along a, 3.39 along b and 2.17 along c, with a root mean square of 3.15. On their own k-mesh, these sums have 0.60 states per eV and atom at the Fermi level.", "The resistivity times λ is 12.5 × 10⁻¹⁶ Ω m² along a, 14.3 along b and 33.8 along c, with a harmonic mean of 16.8."]}, "run_times": {"this_property": ["r²SCAN single point with band energies, 9 runs (12 atoms, 480 k-points, spin-polarised): from 39 s (bands at 80 k-points) to 78 s (bands at 320 k-points) on 16 vCPUs (AMD EPYC), summing to 8.7 min.", "BoltzTraP2, band interpolation and Boltzmann transport, 4 runs (12 atoms, 18 bands): from 3 s (80 irreducible k-points) to 10 s (1,197 irreducible k-points) on 4 vCPUs (Intel Xeon), summing to 22 s.", "Together these used 2.4 vCPU-hours."]}}